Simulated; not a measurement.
{"formula": "Y5Si3N9", "space_group": "Cmce", "property": "effective masses", "method": {"name": "r²SCAN without spin–orbit coupling or phonons, as the bare bands' conductivity masses, averaged over each edge's carriers at 300 K", "program": "The DFT code and BoltzTraP2 26.3.1", "known_error": "In our tests against HSE06 with spin–orbit coupling, r²SCAN's mean masses were 8% off for the electrons of 12 semiconductors and 13% off for the holes of nine, which were mostly too light."}, "notes": ["A carrier's mass is the harmonic mean over directions.", "The distance to the next band is the least at one k-point, among the states within 0.1 eV of the edge.", "Coordinates of k are in the reciprocal axes of the conventional cell.", "The remaining notes are on the crystal's structure and ground state.", "The gap in r²SCAN is typically 20 to 30% too narrow, by our tests."], "values": {"electron_mass_mₑ": 1.5, "electron_masses_by_direction_mₑ": {"along b": 0.97, "along c": 1.5, "along a": 4.3}, "electron_density_of_states_mass_mₑ": 2.6, "effective_density_of_conduction_states_at_300_K_per_cm3": 1e+20, "conduction_bottom_at": "near k = (0.59, 0, 0)", "distance_to_the_next_conduction_band_eV": 0.0, "hole_mass_mₑ": 1.3, "hole_masses_by_direction_mₑ": {"along a": 0.69, "along b": 1.4, "along c": 6.3}, "hole_density_of_states_mass_mₑ": 1.7, "effective_density_of_valence_states_at_300_K_per_cm3": 5.5e+19, "valence_top_at": "zone-boundary point k = (0, 1, 0)", "distance_to_the_next_valence_band_eV": 0.0}, "structure": {"cell": {"a": 10.281, "b": 10.913, "c": 15.314}, "sites": [["Y", "8d", 0.2053, 0, 0], ["Y", "8f", 0, 0.004, 0.1692], ["Y", "8f", 0, 0.01, 0.6093], ["Y", "16g", 0.2073, 0.2368, 0.3694], ["Si", "8e", 0.25, 0.4626, 0.25], ["Si", "8f", 0, 0.2374, 0.7243], ["Si", "8f", 0, 0.2433, 0.5156], ["N", "8f", 0, 0.1337, 0.9443], ["N", "8f", 0, 0.1481, 0.2997], ["N", "8f", 0, 0.2062, 0.1211], ["N", "16g", 0.1264, 0.1403, 0.738], ["N", "16g", 0.1346, 0.1451, 0.5026], ["N", "16g", 0.2307, 0.0364, 0.1519]], "relaxed_in": "r²SCAN", "starting_structure": "a calculated one from the Materials Project"}, "ground_state": {"method": "r²SCAN", "program": "dft", "energy_above_hull_meV_per_atom": 75, "magnetic_order": "none"}, "run_times": {"this_property": ["r²SCAN single point with band energies, 7 runs (68 atoms, 16 k-points): from 12 s (bands at 1 k-point) to 3.9 min (bands at 320 k-points) on 16 vCPUs (AMD EPYC), summing to 13 min.", "BoltzTraP2, band interpolation and Boltzmann transport (68 atoms, 10 bands, 451 irreducible k-points): 7 s on 4 vCPUs (AMD EPYC).", "Together these used 3.6 vCPU-hours."]}}